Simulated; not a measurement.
{"formula": "Cs3La2CeTe6", "space_group": "C2/m", "property": "Bader charges", "method": {"name": "r²SCAN+rVV10, with Bader's analysis of the density", "program": "our DFT code", "known_error": "In our tests on over 100 crystals, our DFT code's and VASP's mean charges of an element differed by 0.01 e in the median, and by about 0.3 e at most, in perchlorates, where our DFT code's match a calculation with all the electrons."}, "notes": ["A Bader charge is not an oxidation state: in a salt it's usually smaller, and in an alloy it also counts how the atoms share the space.", "Our own script averages the atoms' charges, and gives any maximum of the density on a bond between two like atoms of a non-metal or metalloid to those atoms.", "The values leave out spin–orbit coupling.", "The remaining notes are on the crystal's structure and ground state.", "r²SCAN leaves the 4f electron of trivalent Ce at the Fermi level, which can make an insulator a metal. A partly filled 4f shell has several states in r²SCAN, and a calculation can end in one that is up to 0.1 eV per atom above the lowest.", "r²SCAN+rVV10 can choose the wrong magnetic order, or give one to a crystal that really has none."], "caution": "The crystal's structure or ground state is in some doubt; see the notes after the results.", "values": {"mean_charges_e": {"Cs": 0.76, "La": 1.77, "Ce": 1.73, "Te": -1.26}, "mean_basin_volumes_Å3": {"Cs": 41.1, "La": 24.1, "Ce": 23.3, "Te": 52.5}}, "structure": {"cell": {"a": 8.167, "b": 14.145, "c": 9.261, "beta": 107.1}, "sites": [["Cs", "2a", 0, 0, 0], ["Cs", "4g", 0, 0.3326, 0], ["La", "4h", 0, 0.1666, 0.5], ["Ce", "2d", 0, 0.5, 0.5], ["Te", "4i", 0.2351, 0, 0.6983], ["Te", "8j", 0.2315, 0.3345, 0.6979]], "relaxed_in": "r²SCAN+rVV10", "starting_structure": "a calculated one from the Alexandria database"}, "ground_state": {"method": "r²SCAN+rVV10", "program": "our DFT code", "energy_above_hull_meV_per_atom": 0, "magnetic_order": "ferromagnetic", "kind_of_order_is_decided_in_this_method": false}, "notes_on_the_results": {"notes": ["The remaining notes are on the crystal's structure and ground state.", "The magnetic order is undecided, since the lowest states are too close to rank with confidence. The spins lie 8.2 Å or more apart and hardly couple, so they would be paramagnetic at all but the lowest temperatures.", "Beside the open 4f shell of trivalent Ce, the gap in r²SCAN+rVV10 usually opens at the 4f levels, and one of this size was typically a third of HSE06's in our tests."]}, "run_times": {"this_property": ["Our DFT code, r²SCAN+rVV10 single point with Bader charges (12 atoms, 96 k-points, spin-polarised): 31 s on 16 vCPUs (AMD EPYC)."]}}